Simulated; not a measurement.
{"formula": "MnPd2Cu", "space_group": "I4/mmm", "property": "plasma frequency and Fermi velocity", "method": {"name": "r²SCAN", "program": "The DFT code and BoltzTraP2 26.3.1", "known_error": "In our tests on 28 metals, its plasma frequencies missed the measured ones by 13% in the median and were mostly too high, most of all in the magnets Fe and FeSn, at 1.7 and 2.6 times the measured."}, "notes": ["BoltzTraP2 interpolated the bands from 180 irreducible k-points. The sums over the Fermi surface are at 300 K, without spin–orbit coupling. The plasma frequency is Drude's, unscreened. All electrons are taken to have one mean free path λ, which isn't calculated. Correlations that make electrons heavier are left out.", "These are the figures of the magnetic order that is given, and can change much with that order.", "The remaining notes are on the crystal's structure and ground state.", "r²SCAN can give a metal moments that are too large, or that the real one lacks, and can choose the wrong order."], "values": {"plasma_frequency_eV": 5.15, "rms_fermi_velocity_1e5_m_per_s": 6.52, "resistivity_times_mean_free_path_1e-16_ohm_m2": 12.7, "lowest_plasma_frequency_eV": 5.05, "highest_plasma_frequency_eV": 5.33, "resistivity_times_mean_free_path_along_best_axis_1e-16_ohm_m2": 11.5, "resistivity_times_mean_free_path_along_worst_axis_1e-16_ohm_m2": 13.4}, "structure": {"cell": {"a": 4.023, "c": 6.946}, "sites": [["Mn", "2a", 0, 0, 0], ["Pd", "4d", 0, 0.5, 0.25], ["Cu", "2b", 0, 0, 0.5]], "relaxed_in": "r²SCAN", "starting_structure": "a calculated one from the Alexandria database"}, "ground_state": {"method": "r²SCAN", "program": "dft", "energy_above_hull_meV_per_atom": 11, "magnetic_order": "antiferromagnetic"}, "notes_on_the_results": {"notes": ["The plasma frequency is 5.05 eV in the ab plane and 5.33 along c, with a root mean square of 5.15. On their own k-mesh, these sums have 0.34 states per eV and atom at the Fermi level.", "The resistivity times λ is 13.4 × 10⁻¹⁶ Ω m² in the ab plane and 11.5 along c, with a harmonic mean of 12.7.", "The remaining notes are on the crystal's structure and ground state.", "The crystal lies 11 meV per atom above another structure of this formula, one from OQMD in space group P4/mmm."]}, "run_times": {"this_property": ["r²SCAN single point with band energies, 3 runs (8 atoms, 720 k-points, spin-polarised): from 14 s (bands at 75 k-points) to 42 s (bands at 320 k-points) on 16 vCPUs (Intel Xeon), summing to 78 s.", "BoltzTraP2, band interpolation and Boltzmann transport, 2 runs (8 atoms): 16 s (12 bands, 75 irreducible k-points) and 21 s (14 bands, 180 irreducible k-points) on 4 vCPUs (AMD EPYC).", "Together these used 23 vCPU-minutes."]}}